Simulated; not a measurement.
{"formula": "AgCu2AsS4", "space_group": "I-42m", "property": "point defect", "of": {"defect": "Ag on Cu's site"}, "method": {"name": "r²SCAN supercell at one k-point, searched from several starting structures in PBEsol, corrected for its size, and set against HSE06's band edges", "program": "VASP 6.6.1, with our DFT code for the band edges and the permittivity, and pydefect 0.10.1 for the correction", "known_error": "This sort of defect wasn't checked systematically, but donors' levels deeper than 0.1 eV were 0.4 eV from measured ones on average, and anion vacancies' 0.6 eV; formation energies were 0.5 eV off for Schottky and Frenkel pairs, nearly all in halides, and a like calculation of neutral oxygen vacancies was 0.8 eV off."}, "notes": ["Charges from +2 to −2 were calculated, in a supercell of 48 atoms whose images lie 10.1 Å apart. There, at one mean-value k-point, away from Γ, VASP relaxed 13 defect structures with PBEsol, and then, with r²SCAN, the best at each charge that the defect held. A relaxation stops, often at its first step in the second functional, once it is predicted to gain under 4 meV more in the first or 8 meV in the second, and that gain is counted. One that runs out of steps may have up to 50 meV left. The size correction (after Kumagai and Oba) uses a static permittivity of 12.1 to 13.4 by axis, from our DFT code's perturbation theory with r²SCAN. That functional gives this crystal a direct gap of only 0.41 eV, so the permittivity is a rough one, from a coarse k-mesh that avoids the points of high symmetry.", "Where Ag has a partly filled d or f shell, its levels are less sure, since r²SCAN misplaces such a shell.", "An electron that might trap itself beside it wasn't sought. Only the nearest neighbours are listed, so longer bonds may be left out.", "The remaining notes are on the crystal's structure and ground state.", "r²SCAN puts Cu's and Ag's filled d levels too high, so such a compound's gap is typically 0.6 to 1.1 eV too narrow, and can close."], "structure": {"cell": {"a": 5.53, "c": 10.172}, "sites": [["Ag", "2a", 0, 0, 0], ["Cu", "4d", 0, 0.5, 0.25], ["As", "2b", 0, 0, 0.5], ["S", "8i", 0.2265, 0.2265, 0.3661]], "relaxed_in": "r²SCAN", "starting_structure": "a calculated one from the Alexandria database"}, "values": {"host_band_gap_eV": 1.2, "stable_charges": [0], "transition_levels": [], "formation_energy_with_fermi_level_at_valence_band_top_eV": {"0": 0.04}, "formation_energy_with_fermi_level_in_mid_gap_eV": 0.04, "growth_for_these_energies": {"favours_the_defect": "most", "chemical_potentials_from_elements_at_0_K_eV": {"Ag": -0.22, "Cu": -0.66}, "in_equilibrium_with": ["the phases into which the crystal would decompose, in its place", "solid AgS₂ (structure by analogy)", "solid Ag₇AsS₆ from the Materials Project", "solid Ag₃AsS₄ from the Materials Project", "solid Cu₉As₄S₁₂ (structure by analogy)"]}}, "ground_state": {"method": "r²SCAN", "program": "our DFT code", "energy_above_hull_meV_per_atom": 21, "magnetic_order": "none"}, "notes_on_the_results": {"notes": ["Aligned by the mean electrostatic potential, HSE06's valence-band top lies 0.59 eV below r²SCAN's, and its conduction-band bottom 0.19 eV above r²SCAN's, whose gap is 0.42 eV with the supercell's settings. Unless it is said below, a deep level stays put while those edges move, so its depth changes by that edge's shift.", "The defect is neutral at every Fermi level, with no level in the gap.", "At a charge of 0, it has 4 S at 2.51 Å, where Cu had 4 S at 2.29 Å.", "These energies put the crystal 21 meV per atom above its competing phases of other formulas, which is within the functional's error, so it is taken as level with them, which narrows the chemical potentials' range or fixes them."]}, "run_times": {"this_property": ["Our DFT code, r²SCAN single point (8 atoms, 75 k-points): 4 s on 4 vCPUs (AMD EPYC 9R45).", "Our DFT code, HSE06 single point with band energies (8 atoms, 5×5×5 k-mesh, bands at 1 k-point): 59 s on 16 vCPUs (AMD EPYC).", "Our DFT code, r²SCAN single point with band energies (8 atoms, 147 k-points, bands at 4 k-points): 10 s on 4 vCPUs (AMD EPYC).", "Our DFT code, r²SCAN DFPT permittivity and Born charges with their ground state (8 atoms, 75 k-points): 13 min on 4 vCPUs (Intel Xeon Platinum 8488C).", "Our DFT code, r²SCAN DFPT Γ-point phonons with their ground state (8 atoms, 75 k-points): 22 min on 4 vCPUs (Intel Xeon 6975P-C).", "pydefect, finite-size charge corrections, 11 runs: 2 to 4 s each on 4 vCPUs, summing to 24 s.", "Its runs, timed or not, include those on the perfect crystal, and any on an element, but not those behind its hull of competing phases."]}}